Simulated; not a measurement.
{"formula": "TiMnRuSb", "space_group": "F-43m", "property": "refractive index and optical absorption", "method": {"name": "r²SCAN by independent particles, moved to HSE06's gap, without excitons, local fields, phonons or spin–orbit coupling", "program": "dft"}, "notes": ["The onsets share the error of HSE06's gap. In our tests on eight compounds of Cr, Fe, Co or Ni without moments, HSE06's gap was always wider than the measured one, by 0.5 to 2.3 eV, about as much as it lay above plain r²SCAN's."], "caution": "Some of these results are doubtful; see the notes after them.", "structure": {"cell": {"a": 6.143}, "sites": [["Ti", "4a", 0, 0, 0], ["Mn", "4c", 0.25, 0.25, 0.25], ["Ru", "4d", 0.75, 0.75, 0.75], ["Sb", "4b", 0.5, 0.5, 0.5]], "relaxed_in": "r²SCAN", "starting_structure": "a calculated one from the Open Quantum Materials Database"}, "values": {"refractive_index_at_long_wavelengths": 4.39, "electronic_permittivity": 19.3, "refractive_index_at_589_nm": 5.45, "abbe_number": null, "onset_of_direct_absorption_at_1_per_μm_eV": 1.98, "onset_above_band_gap_eV": 0.81, "onset_of_direct_absorption_at_10_per_μm_eV": 2.42, "direct_absorption_at_589_nm_per_μm": 4.3, "efficiency_of_an_ideal_solar_cell_0.5_μm_thick_by_direct_absorption_percent": 11.6}, "ground_state": {"method": "r²SCAN", "program": "dft", "energy_above_hull_meV_per_atom": 204, "magnetic_order": "none"}, "notes_on_the_results": {"notes": ["The shift to HSE06's gap, of 1.12 eV, is probably set by d or f levels. It would then be false for the other transitions, and this spectrum far from the real one.", "Every transition is moved up by 1.12 eV, which makes the least direct gap 1.98 eV, as in HSE06. The band gap in HSE06 is 1.17 eV, and without phonons nothing is absorbed between the two.", "The transition across r²SCAN's least direct gap, at Γ, is allowed: its Kane energy 2|p|²/m is 1.12 eV, as a mean over polarisations. Several states lie at each end, and the Kane energy is summed over those at one end.", "Up to 9 eV, the mean ε₂, smoothed, has peaks of 50 at 3.3 eV, 10 at 7.0 eV and 7.9 at 8.2 eV.", "Light of 589 nm lies above the direct gap, so the index there is the real part of a complex one, which we haven't tested and which can change fast with the wavelength. The index rises by 0.8992 from 656 to 486 nm, for an Abbe number of 5.0, which doesn't count, since the crystal absorbs at or near those wavelengths.", "Sunlight (AM1.5G) offers 41.3 mA/cm² above the band gap of 1.17 eV, of which a film 500 nm thick on a mirror, with no reflection at its front, absorbs 14.8 by direct transitions. With only the radiative loss of a perfect absorber with that gap, a film's efficiency would be 11.6%. With so indirect a gap a real film also absorbs with a phonon's help, as silicon does, and could be far more efficient. That is as uncertain as the absorption near the edge.", "The shift exceeds the gap that it corrects, so the strength of the absorption near the edge is uncertain.", "The remaining notes are on the crystal's structure and ground state.", "In r²SCAN, a gap as narrow as this crystal's is often half the real one, or less."], "on_the_method": {"known_error": "In our test on pyrite, in which so large a shift was set by d levels, this method put the edge of absorption over 1 eV too high."}}, "run_times": {"this_property": ["HSE06 single point with band energies (4 atoms, 6×6×6 k-mesh, bands at 2 k-points): 18 s on 16 vCPUs (AMD EPYC).", "r²SCAN single point with independent-particle optics, 2 runs (4 atoms, 8×8×8 k-mesh): 9 s (1 k-point for the optics, 22 empty bands) and 42 s (29 empty bands) on 4 vCPUs (AMD EPYC).", "Together these used 8.2 vCPU-minutes."]}}